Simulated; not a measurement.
{"formula": "Na2AgSbCl6", "space_group": "R3", "property": "electric field gradients and quadrupole couplings", "method": {"name": "r²SCAN+rVV10", "program": "dft", "known_error": "In our tests on 74 crystals, 83 quadrupole couplings of various elements lay typically 10% from the measured ones, and within 25% four times in five, though small ones can be far off."}, "notes": ["The gradients are for atoms at rest. Vzz is the tensor's principal value of largest size. A coupling is the size of eQVzz/h, for the isotope's tabulated quadrupole moment Q (Stone, IAEA, INDC(NDS)-0833, 2021). A site's number counts its element's sites in the structure's order.", "Spin–orbit coupling is left out, which can move the gradients at and beside Sb. In our tests it moved some heavy elements' by next to nothing, and Bi's in Bi₂Se₃ by over half.", "The remaining notes are on the crystal's structure and ground state.", "r²SCAN+rVV10 puts Cu's and Ag's filled d levels too high, so such a compound's gap is typically 1 to 2 eV too narrow, and can close."], "values": {"sites": {"Na1": {"Vzz_1e21_V_per_m2": 0.147, "asymmetry": 0.0, "isotope": "23Na", "quadrupole_coupling_size_MHz": 0.371, "highest_NQR_line_MHz": 0.185}, "Na2": {"Vzz_1e21_V_per_m2": 0.3, "asymmetry": 0.0, "isotope": "23Na", "quadrupole_coupling_size_MHz": 0.754, "highest_NQR_line_MHz": 0.377}, "Ag": {"Vzz_1e21_V_per_m2": 0.45, "asymmetry": 0.0}, "Sb": {"Vzz_1e21_V_per_m2": 0.24, "asymmetry": 0.0, "isotope": "121Sb", "quadrupole_coupling_size_MHz": 3.19, "highest_NQR_line_MHz": 0.958}, "Cl1": {"Vzz_1e21_V_per_m2": 10.8, "asymmetry": 0.24, "Vzz_axis": "towards a neighbouring Sb", "isotope": "35Cl", "quadrupole_coupling_size_MHz": 21.3, "highest_NQR_line_MHz": 10.8}, "Cl2": {"Vzz_1e21_V_per_m2": 11.2, "asymmetry": 0.26, "Vzz_axis": "towards a neighbouring Sb", "isotope": "35Cl", "quadrupole_coupling_size_MHz": 22.1, "highest_NQR_line_MHz": 11.2}}}, "structure": {"cell": {"a": 6.873, "c": 18.449}, "sites": [["Na", "3a", 0, 0, 0], ["Na", "3a", 0, 0, 0.4921], ["Ag", "3a", 0, 0, 0.1974], ["Sb", "3a", 0, 0, 0.6895], ["Cl", "9b", 0.0351, 0.3463, 0.7656], ["Cl", "9b", 0.0346, 0.6746, 0.2658]], "relaxed_in": "r²SCAN+rVV10", "starting_structure": "a calculated one from the Alexandria database"}, "ground_state": {"method": "r²SCAN+rVV10", "program": "dft", "energy_above_hull_meV_per_atom": 30, "magnetic_order": "none"}, "notes_on_the_results": {"notes": ["By Löwdin's projections, Cl1's p orbital along the axis of Vzz holds 1.71 electrons, and the two across it 1.93 each on average; Cl2's p orbital along the axis of Vzz holds 1.71 electrons, and the two across it 1.93 each on average. These counts move charge from anions to cations, so they compare only between sites with like neighbours, and to about 0.03 electron. In our tests such counts followed large changes of a gradient, but not always those of about 10%."]}, "run_times": {"this_property": ["r²SCAN+rVV10 single point with electric field gradients (10 atoms, 196 k-points): 39 s on 4 vCPUs (Intel Xeon).", "r²SCAN+rVV10 single point (10 atoms, 196 k-points): 48 s on 4 vCPUs (Intel Xeon).", "Together these used 5.8 vCPU-minutes."]}}